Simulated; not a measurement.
{"formula": "SrCaCrF7", "space_group": "Pnma", "property": "effective masses", "method": {"name": "r²SCAN+U without spin–orbit coupling or phonons, as the bare bands' conductivity masses, averaged over each edge's carriers at 300 K", "program": "The DFT code and BoltzTraP2 26.3.1"}, "notes": ["A carrier's mass is the harmonic mean over directions.", "The distance to the next band is the least at one k-point, among the states within 0.1 eV of the edge.", "A density-of-states mass is that of one band with both spins which would hold as many carriers.", "The moments are held in their order, which a real crystal may have lost at 300 K. Another order, even of nearly the same energy, can halve or double a heavy mass.", "Values are capped at 50 mₑ. A heavier mass is only rough, and the interpolation's noise can make it far too light.", "These masses can depend strongly on the U, and with the same U two codes differed by a quarter in one of our tests. Real carriers in such a crystal may hop as small polarons, which are left out.", "Coordinates of k are in the reciprocal axes of the conventional cell.", "The remaining notes are on the crystal's structure and ground state.", "In our tests on five chlorides and bromides, the gap in r²SCAN with a U was up to 1.5 eV too narrow. We have tested no fluoride, whose gap may be several eV too narrow.", "r²SCAN+U can choose the wrong magnetic order, or give one to a crystal that really has none."], "caution": "Some of these results are doubtful; see the notes after them.", "values": {"electron_mass_mₑ": 9.4, "electron_masses_by_direction_mₑ": {"along b": 3.8, "along c": 18, "along a": "over 50"}, "electron_density_of_states_mass_mₑ": 18, "effective_density_of_conduction_states_at_300_K_per_cm3": 1.9e+21, "conduction_bottom_at": "zone-boundary point k = (0, 0.5, 0.5)", "distance_to_the_next_conduction_band_of_its_spin_eV": 0.0, "distance_to_the_conduction_bottom_of_the_other_spin_eV": 0.86, "hole_mass_mₑ": "over 50", "hole_masses_by_direction_mₑ": {"along b": "over 50", "along a": "over 50", "along c": "over 50"}, "hole_density_of_states_mass_mₑ": 25, "effective_density_of_valence_states_at_300_K_per_cm3": 3.1e+21, "valence_top_at": "zone-boundary point k = (0, 0, 0.5)", "distance_to_the_next_valence_band_of_its_spin_eV": 0.0, "distance_to_the_valence_top_of_the_other_spin_eV": 2.04}, "structure": {"cell": {"a": 7.936, "b": 7.298, "c": 9.847}, "sites": [["Sr", "4c", 0.1967, 0.25, 0.1087], ["Ca", "4c", 0.3791, 0.25, 0.7562], ["Cr", "4c", 0.1833, 0.25, 0.4445], ["F", "4c", 0.1237, 0.25, 0.8606], ["F", "4c", 0.3927, 0.25, 0.3554], ["F", "4c", 0.4625, 0.25, 0.9769], ["F", "8d", 0.1152, 0.065, 0.3172], ["F", "8d", 0.2396, 0.5769, 0.0775]], "relaxed_in": "r²SCAN+U (U = 1 eV on Cr)", "starting_structure": "a calculated one from the Materials Project"}, "ground_state": {"method": "r²SCAN+U", "program": "dft", "energy_above_hull_meV_per_atom": 1, "magnetic_order": "ferromagnetic", "kind_of_order_is_decided_in_this_method": false}, "notes_on_the_results": {"notes": ["The conduction band comes within 0.02 eV of its bottom at a point near k = (0.04, 0.37, 0.17) too.", "Electrons, whose edge lies at the zone-boundary point k = (0, 0.5, 0.5): 3.82 mₑ along b, 18.4 along c and 690 along a, with a harmonic mean of 9.44. Their band comes within 0.02 eV of that edge at a point near k = (0.04, 0.37, 0.17), where the gap counts as direct. Their density-of-states mass, that of one band with both spins which would hold as many carriers as all their valleys do, is 17.7 mₑ. Four bands of one spin meet at the edge, to within 5 meV. The other spin's edge lies about 0.86 eV higher.", "The valence band comes within 0.02 eV of its top at a point near k = (0.04, 0.37, 0.17) too.", "Holes, whose edge lies at the zone-boundary point k = (0, 0, 0.5): 77 mₑ along b, 80 along a and 170 along c, with a harmonic mean of 95. Their band comes within 0.02 eV of that edge at a point near k = (0.04, 0.37, 0.17), where the gap counts as direct. Their density-of-states mass, that of one band with both spins which would hold as many carriers as all their valleys do, is 24.8 mₑ. Two bands of one spin meet at the edge, to within 5 meV. The other spin's edge lies about 2.04 eV lower.", "The remaining notes are on the crystal's structure and ground state.", "The magnetic order is undecided, since the lowest states are too close to rank with confidence."], "on_the_method": {"known_error": "We have no test on magnets or on bands as narrow as its electrons' and holes', whose masses depend strongly on the functional and the U, and whose real carriers often hop as small polarons."}}, "run_times": {"this_property": ["r²SCAN+U single point with band energies, 8 runs (40 atoms, 72 k-points, spin-polarised): from 32 s (bands at 2 k-points) to 2.8 min (bands at 160 k-points) on 16 vCPUs (AMD EPYC), summing to 15 min.", "BoltzTraP2, band interpolation and Boltzmann transport (40 atoms, 20 bands, 332 irreducible k-points): 6 s on 4 vCPUs (Intel Xeon).", "Together these used 3.9 vCPU-hours."]}}